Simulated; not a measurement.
{"formula": "Er2Fe3Si5", "space_group": "P4/mnc", "property": "Bader charges", "method": {"name": "r²SCAN, with Bader's analysis of the density", "program": "our DFT code", "known_error": "In our tests on ten compounds of lanthanides with 4f in the core, our DFT code's charge on the lanthanide was 0.03 to 0.08 e higher than VASP's, and no other element's differed by more."}, "notes": ["Sites are numbered by element in the order of the structure's list, and are given only where an element's atoms differ by 0.05 e or more.", "A Bader charge is not an oxidation state: in a salt it's usually smaller, and in an alloy it also counts how the atoms share the space.", "Our own script averages the atoms' charges, and gives any maximum of the density on a bond between two like atoms of a non-metal or metalloid to those atoms.", "Electrons between the atoms, as in an electride, count as an atom's unless the density has a maximum there.", "The remaining notes are on the crystal's structure and ground state.", "Er is calculated as trivalent, with its 4f electrons held in the core, so their moment and levels are left out. Its PAW file is pslibrary's, regenerated with an added f projector that was set by agreement with VASP.", "r²SCAN can give a metal moments that are too large, or that the real one lacks, and can choose the wrong order."], "caution": "The crystal's structure or ground state is in some doubt; see the notes after the results.", "structure": {"cell": {"a": 10.271, "c": 5.428}, "sites": [["Er", "8h", 0.0689, 0.2373, 0], ["Fe", "4d", 0, 0.5, 0.25], ["Fe", "8h", 0.3547, 0.6237, 0], ["Si", "4e", 0, 0, 0.2681], ["Si", "8g", 0.1776, 0.6776, 0.25], ["Si", "8h", 0.1791, 0.4788, 0]], "relaxed_in": "r²SCAN", "starting_structure": "a calculated one from the Materials Project"}, "values": {"mean_charges_e": {"Er": 1.54, "Fe": -0.43, "Si": -0.36}, "charges_of_unlike_sites_e": {"Si1": -0.51, "Si2": -0.41, "Si3": -0.24}, "mean_basin_volumes_Å3": {"Er": 14.4, "Fe": 12.7, "Si": 15.3}}, "ground_state": {"method": "r²SCAN", "program": "our DFT code", "energy_above_hull_meV_per_atom": 0, "magnetic_order_without_4f_moments": "antiferromagnetic", "kind_of_order_is_decided_in_this_method": false}, "notes_on_the_results": {"notes": ["The remaining notes are on the crystal's structure and ground state.", "The magnetic order is undecided, since the lowest states are too close to rank with confidence."]}, "run_times": {"this_property": ["Our DFT code, r²SCAN single point with Bader charges (40 atoms, 160 k-points, spin-polarised): 4.9 min on 16 vCPUs (AMD EPYC)."]}}